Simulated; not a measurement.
{"formula": "Sr4N2Te", "space_group": "Cmcm", "property": "Bader charges", "method": {"name": "r²SCAN+rVV10, with Bader's analysis of the density", "program": "our DFT code", "known_error": "In our tests on over 100 crystals, our DFT code's and VASP's mean charges of an element differed by 0.01 e in the median, and by about 0.3 e at most, in perchlorates, where our DFT code's match a calculation with all the electrons."}, "notes": ["Sites are numbered by element in the order of the structure's list, and are given only where an element's atoms differ by 0.05 e or more.", "A Bader charge is not an oxidation state: in a salt it's usually smaller, and in an alloy it also counts how the atoms share the space.", "Our own script averages the atoms' charges, and gives any maximum of the density on a bond between two like atoms of a non-metal or metalloid to those atoms.", "The values leave out spin–orbit coupling.", "The remaining notes are on the crystal's structure and ground state.", "Without spin–orbit coupling, a narrow gap in r²SCAN+rVV10 of a compound of Sb, Te, Hg or Tl can be too wide as well as too narrow."], "values": {"mean_charges_e": {"Sr": 1.37, "N": -2.0, "Te": -1.49}, "charges_of_unlike_sites_e": {"Sr1": 1.46, "Sr2": 1.36, "Sr3": 1.34}, "mean_basin_volumes_Å3": {"Sr": 20.5, "N": 24.4, "Te": 47.2}}, "structure": {"cell": {"a": 4.074, "b": 13.152, "c": 13.29}, "sites": [["Sr", "4a", 0, 0, 0], ["Sr", "4c", 0, 0.4219, 0.25], ["Sr", "8f", 0, 0.2624, 0.5972], ["N", "8f", 0, 0.3601, 0.0665], ["Te", "4c", 0, 0.1086, 0.25]], "relaxed_in": "r²SCAN+rVV10", "starting_structure": "a calculated one from the Alexandria database"}, "ground_state": {"method": "r²SCAN+rVV10", "program": "our DFT code", "energy_above_hull_meV_per_atom": 82, "magnetic_order": "none"}, "run_times": {"this_property": ["Our DFT code, r²SCAN+rVV10 single point with Bader charges (14 atoms, 108 k-points): 33 s on 4 vCPUs (AMD EPYC)."]}}